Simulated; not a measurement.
{"formula": "InRhTeO6", "space_group": "P-31c", "property": "Bader charges", "method": {"name": "r²SCAN, with Bader's analysis of the density", "program": "our DFT code", "known_error": "In our tests on over 100 crystals, our DFT code's and VASP's mean charges of an element differed by 0.01 e in the median, and by about 0.3 e at most, in perchlorates, where our DFT code's match a calculation with all the electrons."}, "notes": ["A Bader charge is not an oxidation state: in a salt it's usually smaller, and in an alloy it also counts how the atoms share the space.", "Our own script averages the atoms' charges, and gives any maximum of the density on a bond between two like atoms of a non-metal or metalloid to those atoms.", "The values leave out spin–orbit coupling.", "The remaining notes are on the crystal's structure and ground state.", "The gap of an oxide of Zn, Cd, In or tetravalent Sn in r²SCAN is often half the real one."], "values": {"mean_charges_e": {"In": 2.07, "Rh": 1.43, "Te": 3.37, "O": -1.15}, "mean_basin_volumes_Å3": {"In": 11.9, "Rh": 11.7, "Te": 8.6, "O": 12.2}}, "structure": {"cell": {"a": 5.159, "c": 9.139}, "sites": [["In", "2b", 0, 0, 0], ["Rh", "2c", "1/3", "2/3", 0.25], ["Te", "2d", "2/3", "1/3", 0.25], ["O", "12i", 0.0122, 0.3589, 0.6335]], "relaxed_in": "r²SCAN", "starting_structure": "a calculated one from the Alexandria database"}, "ground_state": {"method": "r²SCAN", "program": "our DFT code", "energy_above_hull_meV_per_atom": 0, "magnetic_order": "none"}, "run_times": {"this_property": ["Our DFT code, r²SCAN single point with Bader charges (18 atoms, 196 k-points): 14 s on 4 vCPUs (AMD EPYC)."]}}